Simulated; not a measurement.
{"formula": "Na2RuTeO6", "space_group": "R3", "property": "Bader charges", "method": {"name": "r²SCAN, with Bader's analysis of the density", "program": "our DFT code", "known_error": "In our tests on over 100 crystals, our DFT code's and VASP's mean charges of an element differed by 0.01 e in the median, and by about 0.3 e at most, in perchlorates, where our DFT code's match a calculation with all the electrons."}, "notes": ["A Bader charge is not an oxidation state: in a salt it's usually smaller, and in an alloy it also counts how the atoms share the space.", "Our own script averages the atoms' charges, and gives any maximum of the density on a bond between two like atoms of a non-metal or metalloid to those atoms.", "The values leave out spin–orbit coupling.", "The remaining notes are on the crystal's structure and ground state.", "The magnetic orders were compared without spin–orbit coupling, which is strong on Ru, and can change which is lowest.", "r²SCAN can choose the wrong magnetic order, or give one to a crystal that really has none."], "caution": "The crystal's structure or ground state is in some doubt; see the notes after the results.", "values": {"mean_charges_e": {"Na": 0.89, "Ru": 1.88, "Te": 3.29, "O": -1.16}, "mean_basin_volumes_Å3": {"Na": 8.3, "Ru": 11.1, "Te": 9.0, "O": 14.9}}, "structure": {"cell": {"a": 5.27, "c": 15.741}, "sites": [["Na", "3a", 0, 0, 0], ["Na", "3a", 0, 0, 0.2798], ["Ru", "3a", 0, 0, 0.4748], ["Te", "3a", 0, 0, 0.8008], ["O", "9b", 0.0004, 0.3855, 0.0677], ["O", "9b", 0.0582, 0.7106, 0.5412]], "relaxed_in": "r²SCAN", "starting_structure": "a calculated one, made by putting other elements into a structure from the Materials Project or the Crystallography Open Database and relaxing it with the learned potential PET-OMat"}, "ground_state": {"method": "r²SCAN", "program": "our DFT code", "energy_above_hull_meV_per_atom": 0, "magnetic_order": "ferromagnetic", "kind_of_order_is_decided_in_this_method": false}, "notes_on_the_results": {"notes": ["The remaining notes are on the crystal's structure and ground state.", "The magnetic order is undecided, since the lowest states are too close to rank with confidence.", "Without a U, the gap in r²SCAN of a compound with moments on an open d shell can be several times too narrow."]}, "run_times": {"this_property": ["Our DFT code, r²SCAN single point with Bader charges (10 atoms, 392 k-points, spin-polarised): 26 s on 16 vCPUs (Intel Xeon)."]}}